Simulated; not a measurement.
{"formula": "Sr2Pd3ZnSn4", "space_group": "P-4m2", "property": "orbital make-up of the electronic states", "method": {"name": "r²SCAN, with Löwdin's projections of the states", "program": "our DFT code", "known_error": "In our tests on 61 crystals, our DFT code and VASP agreed within 0.05 eV on a centre and 1 point on a share nine times in ten, but another choice of orbitals often changes a share by 10 to 60% of itself, and typically moves a centre by 0.1 eV, or by 0.3 for an early metal's d and 0.7 for a metal's p."}, "notes": ["Our DFT code projects the states on free atoms' orbitals, made orthogonal by Löwdin's method, and our own script averages over energy, so counts and shares are approximate.", "A shell's centre is the mean energy of the middle 80% of its filled states, over all its element's atoms, and its marks are the means around their 10% and 90% points. Its count includes its share of the bonds, so a formally empty shell has one too.", "In our tests against measurement (in arXiv:1505.05245 and arXiv:2007.11150), r²SCAN put the d states of Zn and Cd 1.6 to 3.2 eV too high.", "Energies are from the Fermi level, and states are counted down to −12 eV, or −17 for Zn 3d, Sn 5s and Sn 5p. A shell may have gaps between its marks, so its centre is a mean and needn't be a level. Weight in a distant band can pull a mark far out, and the centre too.", "Densities of states are of both spins, and are converged to about 5%, except beside narrow peaks and in dips. Those at the Fermi level are averaged over about 0.1 eV, so beside a steep edge they take in its tail.", "The rest of the states lies in shells that aren't named, such as most elements' outer s, or in no orbital, as between the atoms. Most metals' empty p shells aren't projected on, so their neighbours' counts and shares take in part of that weight.", "The empty d shell of Sr is projected on for the shares, and not for the counts.", "The d shell of Sr is wide enough to take in part of the neighbours' states, so its weight at the Fermi level can be too high.", "These states are calculated without spin–orbit coupling, which would split Sn 5p."], "values": {"filled_shells": {"Pd 4d": {"electrons_per_atom": 9.4, "centre_eV": -3.25, "lower_mark_eV": -4.4, "upper_mark_eV": -1.9}, "Zn 3d": {"electrons_per_atom": 10.0, "centre_eV": -7.5, "lower_mark_eV": -7.9, "upper_mark_eV": -7.1}, "Sn 5s": {"electrons_per_atom": 1.5, "centre_eV": -7.48, "lower_mark_eV": -9.3, "upper_mark_eV": -2.2}, "Sn 5p": {"electrons_per_atom": 3.1, "centre_eV": -2.66, "lower_mark_eV": -5.6, "upper_mark_eV": -0.4}}, "states_at_the_fermi_level_per_eV_per_atom": 0.41, "mean_states_per_eV_per_atom_in_ranges_from_the_fermi_level": {"−1.5 to 0 eV": 0.51, "−0.3 to 0 eV": 0.45, "0 to 0.3 eV": 0.4, "0 to 1.5 eV": 0.35}, "shares_at_the_fermi_level_percent": {"Sn 5p": 49, "Sr 4d": 20, "Pd 4d": 17, "Sn 5s": 5, "the rest": 9}, "states_at_the_fermi_level_per_eV_per_atom_of_its_element": {"Sr 4d": 0.41, "Pd 4d": 0.24, "Zn 3d": 0.012, "Sn 5s": 0.056, "Sn 5p": 0.5}}, "structure": {"cell": {"a": 4.597, "c": 11.056}, "sites": [["Sr", "2g", 0, 0.5, 0.2452], ["Pd", "1a", 0, 0, 0], ["Pd", "2g", 0, 0.5, 0.6288], ["Zn", "1b", 0.5, 0.5, 0], ["Sn", "1c", 0.5, 0.5, 0.5], ["Sn", "1d", 0, 0, 0.5], ["Sn", "2g", 0, 0.5, 0.87]], "relaxed_in": "r²SCAN", "starting_structure": "a calculated one from the Alexandria database"}, "ground_state": {"method": "r²SCAN", "program": "our DFT code", "energy_above_hull_meV_per_atom": 29, "magnetic_order": "none"}, "notes_on_the_results": {"notes": ["Within 1.5 eV of the Fermi level the density of states, per eV and atom and averaged over about 0.1 eV, is highest (0.58) at −1.45 eV. Within 1.5 eV of the Fermi level it is lowest (0.30) at +1.35 eV."]}, "run_times": {"this_property": ["Our DFT code, r²SCAN single point with density of states, 2 runs (10 atoms, 256 k-points, 1,176-point k-mesh for the density of states): 34 to 37 s each on 16 vCPUs (AMD EPYC).", "Of these, the runs added for the analysis of the shells (methods run: r²SCAN) used 9.9 vCPU-minutes.", "Of these, the runs added for the analysis of the Fermi level (methods run: r²SCAN) used 9.1 vCPU-minutes.", "A calculation may also rest on runs that weren't added for it."]}}